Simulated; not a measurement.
{"formula": "Na2BeGeO4", "space_group": "P2_1/c", "property": "relaxed structure and formation energy", "method": {"name": "r²SCAN", "program": "dft", "known_error": "On oxides and halides in our tests, it missed measured formation enthalpies by 0.07 eV per atom and volumes by 1% on average. Its competing phases and elements may have used any of our builds. Put on one zero, their energies agreed within 0.13 meV per atom in nine of ten, but about one magnetic run in fifty ended in another state."}, "notes": ["A learned potential took the relaxation's first steps, and DFT finished it. No distortion of lower symmetry was looked for, except any that an order of spins or orbitals brings, so the crystal may be unstable against one.", "The hull is built from a list of measured and predicted phases of these elements, in the same method. Most of those were relaxed by a learned potential and then loosely by DFT, which in a few left the potential's cell as it was.", "A label such as Na1 counts that element's sites, in the structure's order.", "The formation energy is relative to bcc Na, hcp Be, diamond Ge and O₂ molecules.", "Our list of phases has no other structure of this formula, so none was compared.", "The gap in r²SCAN is typically 20 to 30% too narrow, by our tests."], "values": {"formation_energy_eV_per_atom": -2.212, "energy_above_hull_meV_per_atom": 0, "cohesive_energy_eV_per_atom": 4.86, "band_gap_eV": 4.61, "gap_is_direct": false, "least_direct_gap_eV": 4.65, "density_g_per_cm3": 3.5, "volume_Å3_per_atom": 11.37, "magnetic_order": "none", "dimensions_of_bonding": 3, "is_polar": false, "nearest_neighbours_Å": {"Be–O": 1.61, "Ge–O": 1.73, "Na–O": 2.27}, "neighbours": {"Na1 and Na2": "6 O at 2.27 to 2.74 Å", "Be": "4 O (2 at 1.61 and 2 at 1.67 Å) [BeO₄ tetrahedron, angles 90 to 119°]", "Ge": "4 O (1 at 1.73, 1 at 1.76 and 2 at 1.77 Å) [GeO₄ tetrahedron, angles 107 to 117°]", "O1": "1 Ge at 1.73 Å and 5 Na at 2.28 to 2.74 Å", "O2": "1 Be at 1.61 Å, 1 Ge at 1.77 Å and 3 Na (1 at 2.32, 1 at 2.49 and 1 at 2.69 Å)", "O3": "1 Be at 1.61 Å, 1 Ge at 1.77 Å and 3 Na (1 at 2.34, 1 at 2.38 and 1 at 2.71 Å)", "O4": "2 Be at 1.67 Å, 1 Ge at 1.76 Å and 1 Na at 2.27 Å"}, "shortest_distances_of_other_pairs_Å": {"Be–Be": 2.35, "Na–Be": 2.95, "Be–Ge": 3.0, "Na–Na": 3.04, "Na–Ge": 3.05}, "lowest_mixture_of_other_formulas": [{"formula": "Na2GeO3", "space_group": "Cmc2_1", "share_of_atoms": 0.75, "formation_energy_eV_per_atom": -1.948, "structure_is_from": "the Materials Project"}, {"formula": "BeO", "space_group": "P6_3mc", "share_of_atoms": 0.25, "formation_energy_eV_per_atom": -2.978, "structure_is_from": "the Materials Project"}], "energy_above_that_mixture_meV_per_atom": -6}, "structure": {"cell": {"a": 7.221, "b": 4.996, "c": 10.088, "beta": 90.29}, "sites": [["Na", "4e", 0.0009, 0.2096, 0.3906], ["Na", "4e", 0.2606, 0.6844, 0.3627], ["Be", "4e", 0.4995, 0.6566, 0.0871], ["Ge", "4e", 0.279, 0.1557, 0.1601], ["O", "4e", 0.0517, 0.2379, 0.1222], ["O", "4e", 0.3123, 0.6882, 0.6269], ["O", "4e", 0.3142, 0.218, 0.3306], ["O", "4e", 0.4545, 0.171, 0.5747]], "relaxed_in": "r²SCAN", "before_relaxation": {"source": "a calculated one from the Materials Project", "space_group": "P2_1/c", "cell": {"a": 7.284, "b": 5.087, "c": 10.253, "beta": 90.43}, "sites": [["Na", "4e", 0.0009, 0.2072, 0.3915], ["Na", "4e", 0.2618, 0.6813, 0.3611], ["Be", "4e", 0.4995, 0.6565, 0.0871], ["Ge", "4e", 0.2797, 0.1555, 0.1594], ["O", "4e", 0.052, 0.2378, 0.1219], ["O", "4e", 0.3135, 0.6858, 0.6254], ["O", "4e", 0.3154, 0.2167, 0.3294], ["O", "4e", 0.4534, 0.1679, 0.5737]]}}, "notes_on_the_results": {"notes": ["Through its 6 O, Na1 shares edges with 8 Na and 2 Ge, and corners with 4 Na (Na–O–Na 162 to 163°), 2 Be and 2 Ge. Through its 6 O, Na2 shares edges with 4 Na, 2 Be and 1 Ge, and corners with 4 Na (Na–O–Na 157 to 158°), 2 Be and 4 Ge. Through its 4 O, Be shares edges with 2 Na and 1 Be, and corners with 4 Na and 4 Ge. Through its 4 O, Ge shares edges with 3 Na, and corners with 6 Na and 4 Be.", "The relaxed crystal is itself among the listed phases, one from the Materials Project, and the Materials Project or the COD lists a sample in its space group.", "No moments survive from a start with parallel spins.", "The band gap is indirect, from the zone-boundary point k = (0, 0.5, 0) to Γ. The least direct gap lies at Γ. Here k is in the reciprocal axes of the conventional cell."]}, "run_times": {"relaxation_and_ground_state": ["The learned potential PET-MAD, first guess at the structure, which DFT may not use (32 atoms): 18 s on 4 vCPUs (Intel Xeon).", "r²SCAN single point, 2 runs (32 atoms): 12 s (32 k-points, spin-polarised) and 14 s (108 k-points) on 16 vCPUs (AMD EPYC).", "r²SCAN relaxation (32 atoms, 32 k-points, 5 steps): 10 s on 16 vCPUs (AMD EPYC).", "r²SCAN single point with band energies, 2 runs (32 atoms, 32 k-points): 10 s (bands at 20 k-points) and 17 s (bands at 74 k-points) on 16 vCPUs (AMD EPYC).", "Together these used 18 vCPU-minutes."]}}